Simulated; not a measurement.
{"formula": "Ir5Pt", "space_group": "P4/mmm", "property": "relaxed structure and formation energy", "method": {"name": "r²SCAN", "program": "dft", "known_error": "On alloys and other crystals with few anions or none in our tests, it missed measured formation enthalpies by 0.05 eV per atom and volumes by 1.5% on average. Its competing phases and elements may have used any of our builds. Put on one zero, their energies agreed within 0.13 meV per atom in nine of ten, but about one magnetic run in fifty ended in another state."}, "notes": ["A learned potential took the relaxation's first steps, and DFT finished it. No distortion of lower symmetry was looked for, except any that an order of spins or orbitals brings, so the crystal may be unstable against one.", "The values with spin–orbit coupling rest on a further run, with no atom moved. All the others leave it out.", "The hull is built from a list of measured and predicted phases of these elements, in the same method. Most of those were relaxed by a learned potential and then loosely by DFT, which in a few left the potential's cell as it was.", "In our tests the cohesive energies of 22 transition metals missed by 0.4 eV per atom on average, and a compound carries its elements' errors in proportion.", "The states at the Fermi level are averaged over about 0.1 eV.", "A label such as Ir1 counts that element's sites, in the structure's order.", "The formation energy is relative to fcc Ir and fcc Pt.", "Our list of phases has no other structure of this formula, so none was compared."], "values": {"formation_energy_eV_per_atom": 0.03, "energy_above_hull_meV_per_atom": 30, "cohesive_energy_eV_per_atom": 6.85, "band_gap_eV": 0.0, "states_at_fermi_level_per_eV_per_atom": 1.02, "unenhanced_sommerfeld_coefficient_mJ_per_K2_per_mol_of_atoms": 2.41, "density_g_per_cm3": 22.23, "volume_Å3_per_atom": 14.39, "magnetic_order": "none", "formation_energy_with_spin_orbit_eV_per_atom": 0.026, "band_gap_with_spin_orbit_eV": 0.0, "states_at_fermi_level_with_spin_orbit_per_eV_per_atom": 1.02, "dimensions_of_bonding": 3, "is_polar": false, "nearest_neighbours_Å": {"Ir–Ir": 2.68, "Pt–Pt": 2.73}, "neighbours": {"Ir1": "12 Ir at 2.73 Å [cuboctahedron]", "Ir2": "8 Ir (4 at 2.68 and 4 at 2.73 Å) and 4 Pt at 2.79 Å [cuboctahedron]", "Ir3": "12 Ir (4 at 2.68 and 8 at 2.73 Å) [cuboctahedron]", "Pt": "4 Pt at 2.73 Å and 8 Ir at 2.79 Å [cuboctahedron]"}, "lowest_mixture_of_other_formulas": [{"formula": "Ir", "share_of_atoms": 0.833}, {"formula": "Pt", "share_of_atoms": 0.167}], "energy_above_that_mixture_meV_per_atom": 30}, "structure": {"cell": {"a": 2.727, "c": 11.614}, "sites": [["Ir", "1a", 0, 0, 0], ["Ir", "2g", 0, 0, 0.3269], ["Ir", "2h", 0.5, 0.5, 0.1662], ["Pt", "1d", 0.5, 0.5, 0.5]], "relaxed_in": "r²SCAN", "before_relaxation": {"source": "a calculated one from the Alexandria database", "space_group": "P4/mmm", "cell": {"a": 2.75, "c": 11.679}, "sites": [["Ir", "1a", 0, 0, 0], ["Ir", "2g", 0, 0, 0.3271], ["Ir", "2h", 0.5, 0.5, 0.1659], ["Pt", "1d", 0.5, 0.5, 0.5]]}}, "notes_on_the_results": {"notes": ["The relaxed crystal is itself among the listed phases, one from Alexandria.", "No lower state came from starting with parallel or opposed spins."]}, "run_times": {"relaxation_and_ground_state": ["The learned potential PET-MAD, first guess at the structure, which DFT may not use (6 atoms): 12 s on 4 vCPUs (Intel Xeon).", "r²SCAN single point, 21 runs: from 5 s (6 atoms, 400 k-points, light settings) to 30 s (12 atoms, 196 k-points, spin-polarised, light settings) on 4 vCPUs, summing to 4.8 min.", "r²SCAN relaxation, 2 runs (6 atoms): 14 s (484 k-points, 5 steps) and 17 s (972 k-points, 4 steps) on 4 vCPUs (Intel Xeon).", "r²SCAN single point with band energies (6 atoms, 512 k-points, bands at 241 k-points): 18 s on 4 vCPUs (Intel Xeon Platinum 8488C).", "r²SCAN single point with density of states (6 atoms, 363 k-points, 2,904-point k-mesh for the density of states): 12 s on 4 vCPUs (Intel Xeon 6975P-C).", "r²SCAN+SOC single point with density of states (6 atoms, 363 k-points, 2,904-point k-mesh for the density of states): 59 s on 4 vCPUs (Intel Xeon 6975P-C).", "Together these used 28 vCPU-minutes."]}}